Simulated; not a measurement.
{"formula": "CrFe5Ir6", "space_group": "Immm", "property": "orbital make-up of the electronic states", "method": {"name": "r²SCAN, with Löwdin's projections of the states", "program": "our DFT code", "known_error": "In our tests on 61 crystals, our DFT code and VASP agreed within 0.05 eV on a centre and 1 point on a share nine times in ten, but another choice of orbitals often changes a share by 10 to 60% of itself, and typically moves a centre by 0.1 eV, or by 0.3 for an early metal's d and 0.7 for a metal's p."}, "notes": ["Our DFT code projects the states on free atoms' orbitals, made orthogonal by Löwdin's method, and our own script averages over energy, so counts and shares are approximate.", "A shell's centre is the mean energy of the middle 80% of its filled states, over all its element's atoms, and its marks are the means around their 10% and 90% points. Its count includes its share of the bonds, so a formally empty shell has one too.", "Energies are from the Fermi level, and states are counted down to −12 eV, or −17 for Cr 3d. A shell may have gaps between its marks, so its centre is a mean and needn't be a level. Weight in a distant band can pull a mark far out, and the centre too.", "Densities of states are of both spins, and are converged to about 5%, except beside narrow peaks and in dips. Those at the Fermi level are averaged over about 0.1 eV, so beside a steep edge they take in its tail.", "The rest of the states lies in shells that aren't named, such as most elements' outer s, or in no orbital, as between the atoms. Most metals' empty p shells aren't projected on, so their neighbours' counts and shares take in part of that weight.", "These states are calculated without spin–orbit coupling, which would split Ir 5d.", "The remaining notes are on the crystal's structure and ground state.", "r²SCAN puts the magnetic metals Cr, Fe and Co too low in energy beside many of their compounds, so one that has been made can seem unstable, most of all where that element is among its competing phases.", "r²SCAN can give a metal moments that are too large, or that the real one lacks, and can choose the wrong order."], "caution": "The crystal's structure or ground state is in some doubt; see the notes after the results.", "structure": {"cell": {"a": 3.953, "b": 6.877, "c": 11.83}, "sites": [["Cr", "2a", 0, 0, 0], ["Fe", "2d", 0.5, 0, 0.5], ["Fe", "4i", 0, 0, 0.33], ["Fe", "4j", 0.5, 0, 0.1618], ["Ir", "4h", 0, 0.2462, 0.5], ["Ir", "8l", 0, 0.253, 0.167]], "relaxed_in": "r²SCAN", "starting_structure": "a calculated one from the Alexandria database"}, "values": {"filled_shells": {"Cr 3d": {"electrons_per_atom": 4.9, "centre_eV": -2.57, "lower_mark_eV": -5.5, "upper_mark_eV": -0.7}, "Fe 3d": {"electrons_per_atom": 6.4, "centre_eV": -3.85, "lower_mark_eV": -5.9, "upper_mark_eV": -1.3}, "Ir 5d": {"electrons_per_atom": 8.1, "centre_eV": -3.42, "lower_mark_eV": -5.9, "upper_mark_eV": -1.0}}, "states_at_the_fermi_level_per_eV_per_atom": 0.43, "mean_states_per_eV_per_atom_in_ranges_from_the_fermi_level": {"−1.5 to 0 eV": 0.88, "−0.3 to 0 eV": 0.42, "0 to 0.3 eV": 0.56, "0 to 1.5 eV": 1.15}, "shares_at_the_fermi_level_percent": {"Ir 5d": 43, "Fe 3d": 32, "Cr 3d": 10, "the rest": 14}, "states_at_the_fermi_level_per_eV_per_atom_of_its_element": {"Cr 3d": 0.53, "Fe 3d": 0.33, "Ir 5d": 0.37}}, "ground_state": {"method": "r²SCAN", "program": "our DFT code", "energy_above_hull_meV_per_atom": 28, "magnetic_order": "antiferromagnetic"}, "notes_on_the_results": {"notes": ["Within 1.5 eV of the Fermi level the density of states, per eV and atom and averaged over about 0.1 eV, is highest (1.74) at +1.15 eV. Within 1.5 eV of the Fermi level it is lowest (0.40) at −0.10 eV.", "The remaining notes are on the crystal's structure and ground state.", "In its magnetic order, a distortion shifts atoms by up to 0.06 Å, which is averaged out in the structure that is given."]}, "run_times": {"this_property": ["Our DFT code, r²SCAN single point with density of states (24 atoms, 180 k-points, 1,089-point k-mesh for the density of states, spin-polarised): 2.9 min on 16 vCPUs (AMD EPYC)."]}}